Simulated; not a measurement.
{"formula": "La2SeS2", "space_group": "P-3m1", "property": "relaxed structure and formation energy", "method": {"name": "r²SCAN+rVV10", "program": "dft", "known_error": "On compounds with a large volume per atom in our tests, it missed measured formation enthalpies by 0.06 eV per atom and volumes by 1.7% on average. Its competing phases and elements may have used one too. Put on one zero, their energies agreed within 0.13 meV per atom in nine of ten, but about one magnetic run in fifty ended in another state."}, "notes": ["A learned potential took the relaxation's first steps, and DFT finished it. No distortion of lower symmetry was looked for, except any that an order of spins or orbitals brings, so the crystal may be unstable against one.", "The hull is built from a list of measured and predicted phases of these elements, in the same method. Most of those were relaxed by a learned potential and then loosely by DFT, which in a few left the potential's cell as it was.", "The formation energy is relative to double hcp La, trigonal Se and orthorhombic S₈.", "The gap in r²SCAN+rVV10 is typically 20 to 30% too narrow, by our tests."], "values": {"formation_energy_eV_per_atom": -2.453, "energy_above_hull_meV_per_atom": 34, "cohesive_energy_eV_per_atom": 5.92, "band_gap_eV": 2.43, "gap_is_direct": false, "least_direct_gap_eV": 2.68, "density_g_per_cm3": 5.03, "volume_Å3_per_atom": 27.81, "magnetic_order": "none", "dimensions_of_bonding": 3, "is_polar": false, "nearest_neighbours_Å": {"La–S": 2.81, "La–Se": 3.26}, "neighbours": {"La": "4 S (3 at 2.81 and 1 at 2.90 Å) and 3 Se at 3.26 Å", "Se": "6 La at 3.26 Å", "S": "4 La (3 at 2.81 and 1 at 2.90 Å)"}, "lowest_mixture_of_other_formulas": [{"formula": "La2S3", "space_group": "Pnma", "share_of_atoms": 0.667, "formation_energy_eV_per_atom": -2.538, "structure_is_from": "the Materials Project"}, {"formula": "La2Se3", "space_group": "Pnma", "share_of_atoms": 0.333, "formation_energy_eV_per_atom": -2.356, "structure_is_by_analogy": true}], "energy_above_that_mixture_meV_per_atom": 24}, "structure": {"cell": {"a": 4.666, "c": 7.375}, "sites": [["La", "2d", "1/3", "2/3", 0.2494], ["Se", "1a", 0, 0, 0], ["S", "2d", "1/3", "2/3", 0.6429]], "relaxed_in": "r²SCAN+rVV10", "before_relaxation": {"source": "a calculated one, made by putting other elements into a structure from the Materials Project or the Crystallography Open Database and relaxing it with the learned potential PET-OMat", "space_group": "P-3m1", "cell": {"a": 4.683, "c": 7.406}, "sites": [["La", "2d", "1/3", "2/3", 0.2508], ["Se", "1a", 0, 0, 0], ["S", "2d", "1/3", "2/3", 0.6431]]}}, "notes_on_the_results": {"notes": ["Through its 3 Se and 4 S, La shares edges with 12 La, and corners with 3 La.", "The crystal lies 34 meV per atom above another structure of this formula, one from our own calculations in space group Pnma. That structure has a formation energy of −2.487 eV per atom and 25.9 Å³ per atom, and is listed with 20 atoms in its primitive cell. On its own mesh of k-points, that structure's gap is 1.1 eV in r²SCAN+rVV10.", "No moments survive from a start with parallel spins.", "The band gap is indirect, from Γ to K. The least direct gap lies at Γ."]}, "run_times": {"relaxation_and_ground_state": ["The learned potential PET-MAD, first guess at the structure, which DFT may not use (5 atoms): 10 s on 4 vCPUs (Intel Xeon).", "r²SCAN+rVV10 single point, 2 runs (5 atoms): 6 s (75 k-points, spin-polarised) and 25 s (320 k-points) on 4 vCPUs (AMD EPYC).", "r²SCAN+rVV10 relaxation (5 atoms, 75 k-points, 6 steps): 8 s on 4 vCPUs (Intel Xeon Platinum 8375C).", "r²SCAN+rVV10 single point with band energies, 2 runs (5 atoms, 75 k-points): 5 s (bands at 7 k-points) and 10 s (bands at 69 k-points) on 4 vCPUs (AMD EPYC).", "Together these used 4.3 vCPU-minutes."]}}